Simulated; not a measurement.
{"formula": "RaCoO2Br", "space_group": "Cmcm", "property": "effective masses", "method": {"name": "r²SCAN+U without spin–orbit coupling or phonons, as the bare bands' conductivity masses, averaged over each edge's carriers at 300 K", "program": "The DFT code and BoltzTraP2 26.3.1"}, "notes": ["A carrier's mass is the harmonic mean over directions.", "The distance to the next band is the least at one k-point, among the states within 0.1 eV of the edge.", "The moments are held in their order, which a real crystal may have lost at 300 K. Another order, even of nearly the same energy, can halve or double a heavy mass.", "Values are capped at 50 mₑ. A heavier mass is only rough, and the interpolation's noise can make it far too light.", "These masses can depend strongly on the U, and with the same U two codes differed by a quarter in one of our tests. Real carriers in such a crystal may hop as small polarons, which are left out.", "Coordinates of k are in the reciprocal axes of the conventional cell.", "The remaining notes are on the crystal's structure and ground state.", "Nearly all the compounds of Ra from which the hull is built are copies of like elements' compounds, so a missing competing phase is likelier than usual.", "In our tests on oxides, the gap in r²SCAN with a U missed measured ones by 0.5 eV on average, and was about as often too wide as too narrow.", "r²SCAN+U can choose the wrong magnetic order, or give one to a crystal that really has none."], "caution": "Some of these results are doubtful; see the notes after them.", "values": {"electron_mass_mₑ": 2.1, "electron_masses_by_direction_mₑ": {"along c": 0.82, "along a": 4.3, "along b": "over 50"}, "electron_density_of_states_mass_mₑ": 4.8, "effective_density_of_conduction_states_at_300_K_per_cm3": 2.6e+20, "conduction_bottom_at": "zone-boundary point k = (0.5, 0.5, 0.5)", "distance_to_the_next_conduction_band_of_its_spin_eV": 0.48, "hole_mass_mₑ": 6.9, "hole_masses_by_direction_mₑ": {"along c": 2.6, "along a": 21, "along b": "over 50"}, "hole_density_of_states_mass_mₑ": 12, "effective_density_of_valence_states_at_300_K_per_cm3": 9.8e+20, "valence_top_at": "zone-boundary point k = (0.5, 0.5, 0.5)", "distance_to_the_next_valence_band_of_its_spin_eV": 0.45}, "structure": {"cell": {"a": 5.963, "b": 14.543, "c": 5.428}, "sites": [["Ra", "4c", 0, 0.1206, 0.25], ["Co", "4c", 0, 0.4933, 0.25], ["O", "8e", 0.2934, 0, 0], ["Br", "4c", 0, 0.7401, 0.25]], "relaxed_in": "r²SCAN+U (U = 2.3 eV on Co)", "starting_structure": "a guess, made by putting other elements into another crystal's structure, with its cell estimated from like compounds, by learned potentials and a fit to DFT's volumes"}, "ground_state": {"method": "r²SCAN+U", "program": "dft", "energy_above_hull_meV_per_atom": 13, "magnetic_order": "antiferromagnetic"}, "notes_on_the_results": {"notes": ["Electrons, whose edge lies at the zone-boundary point k = (0.5, 0.5, 0.5): 0.82 mₑ along c, 4.32 along a and 260 along b, with a harmonic mean of 2.06. Their density-of-states mass, with all bands and valleys, is 4.81 mₑ. At the edge's own wavevector, the next band of its spin lies 0.57 eV higher. Among the states within 0.1 eV of the edge, that vertical distance falls to about 0.48 eV.", "Holes, whose edge lies at the zone-boundary point k = (0.5, 0.5, 0.5): 2.58 mₑ along c, 20.9 along a and over 440 along b, with a harmonic mean of 6.86. Their density-of-states mass, with all bands and valleys, is 11.5 mₑ. At the edge's own wavevector, the next band of its spin lies 0.64 eV lower. Among the states within 0.1 eV of the edge, that vertical distance falls to about 0.45 eV.", "The gap of these bands, 2.19 eV, is well under HSE06's, 3.70, but HSE06 can overstate the gaps of such compounds, so either may be the nearer."], "on_the_method": {"known_error": "We have no test on magnets or on bands as narrow as its holes', whose masses depend strongly on the functional and the U, and whose real carriers often hop as small polarons."}}, "run_times": {"this_property": ["r²SCAN+U single point with band energies, 5 runs (10 atoms, 160 k-points, spin-polarised): from 59 s (bands at 50 k-points) to 2.3 min (bands at 320 k-points) on 16 vCPUs (Intel Xeon), summing to 8.6 min.", "r²SCAN+U single point with band energies (10 atoms, 160 k-points, bands at 2 k-points, spin-polarised): 85 s on 4 vCPUs (Intel Xeon).", "BoltzTraP2, band interpolation and Boltzmann transport (10 atoms, 6 bands, 476 irreducible k-points): 5 s on 4 vCPUs (AMD EPYC).", "Together these used 2.4 vCPU-hours."]}}